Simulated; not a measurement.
{"formula": "InAlVF6", "space_group": "P312", "property": "surface energy and band edges", "of": {"face": "(2 -1 -1 4)", "termination": "F, with InAlVF4 at 0.15 Å beneath it as cut"}, "method": {"name": "r²SCAN+U (U = 1 eV on V) on a slab, with HSE06 for the band edges that are marked so", "program": "dft", "known_error": "Magnets with a gap are untested, and on ten faces of other crystals ionisation energies were on average 0.8 eV too low in r²SCAN and 0.4 eV off in HSE06, and up to 1.7 and 1.1 too low. No slab in those tests had a U."}, "notes": ["The slab was started in the crystal's magnetic order, and no other was tried at the face.", "The moments are sizes, for each element's outermost atoms, however deep those lie. Each is within a sphere whose radius is about 0.4 of its atom's shortest bond, so a change in that bond at the face changes the value by that alone.", "The cut breaks 7.3 In–F (2.76 Å), 3.6 Al–F (1.82 Å) and 3.6 V–F (2.09 Å) bonds per nm², for the two new faces together.", "With a U, the d or f electrons at a face may have several states, and no other was sought.", "The slab is bare and stoichiometric. A learned potential (PET-OMat) chose its cut and starting positions, from which r²SCAN+U relaxed it, with its middle held. A reconstruction may have been missed.", "The remaining notes are on the crystal's structure and ground state.", "In our tests on five chlorides and bromides, the gap in r²SCAN with a U was up to 1.5 eV too narrow. We have tested no fluoride, whose gap may be several eV too narrow.", "r²SCAN+U can choose the wrong magnetic order, or give one to a crystal that really has none."], "caution": "Some of these results are doubtful; see the notes after them.", "structure": {"cell": {"a": 5.258, "c": 5.931}, "sites": [["In", "1a", 0, 0, 0], ["Al", "1d", "1/3", "2/3", 0.5], ["V", "1f", "2/3", "1/3", 0.5], ["F", "6l", 0.0386, 0.3905, 0.3278]], "relaxed_in": "r²SCAN+U (U = 1 eV on V)", "starting_structure": "a calculated one from the Alexandria database", "slab": {"atoms": 108, "thickness_A": 15.5, "surface_cell": {"a": 9.11, "b": 12.07, "gamma": 90.0}}}, "values": {"surface_energy_J_per_m2": 0.39, "ionisation_energy_eV": 4.77, "electron_affinity_eV": 2.53, "ionisation_energy_hse06_eV": 5.36, "electron_affinity_hse06_eV": 2.12, "gap_at_face_eV": 2.25, "tensile_surface_stress_averaged_over_directions_N_per_m": 0.1, "outer_atoms_move_out_from_slab_middle_A": {"F": 0.4}, "moment_within_spheres_of_topmost_atoms_μB": {"V": 2.18}, "their_moment_within_spheres_in_the_crystal_μB": {"V": 2.29}}, "ground_state": {"method": "r²SCAN+U", "program": "dft", "energy_above_hull_meV_per_atom": 60, "magnetic_order": "ferromagnetic", "kind_of_order_is_decided_in_this_method": false}, "notes_on_the_results": {"notes": ["Relaxing moves F atoms by up to 2.9 Å, so the values are of a face that has rearranged, and may no longer end as it was cut.", "The surface stress isn't converged with thickness: a thinner slab gives -0.1 N/m.", "Another cut of this face, which the learned potential puts about as low or lower, wasn't calculated to the end or failed a check.", "The remaining notes are on the crystal's structure and ground state.", "The magnetic order is undecided, since the lowest states are too close to rank with confidence.", "The gap depends on the order: in r²SCAN+U and on the same k-points, another state, with opposed spins and no net moment, has a gap that is 0.06 eV wider."]}, "run_times": {"this_property": ["The learned potential PET-OMat, first guess at the structure, which DFT may not use (9 atoms): 7 s on 4 vCPUs (Intel Xeon).", "The learned potential PET-OMat, screening and relaxations of candidate slabs, 3 runs (at most 96 atoms): from 85 s (1 face) to 4.5 min (13 faces) on 16 vCPUs (Intel Xeon), summing to 7.4 min.", "r²SCAN+U relaxation in a fixed cell, 10 runs (spin-polarised, cell with vacuum): from 35 s (36 atoms, 8 k-points, 5 steps) to 8.8 min (108 atoms, 4 k-points, 17 steps) on 16 vCPUs, summing to 27 min.", "r²SCAN+U single point, 15 runs (spin-polarised): from 14 s (18 atoms, 60 k-points) to 2.6 min (108 atoms, 6 k-points, cell with vacuum) on 16 vCPUs, summing to 13 min.", "r²SCAN+U single point, 2 runs (9 atoms, spin-polarised): 26 s (114 k-points) and 28 s (120 k-points) on 4 vCPUs (Intel Xeon).", "r²SCAN+U single point with band energies, 5 runs (spin-polarised, cell with vacuum): from 83 s (54 atoms, 12 k-points, bands at 18 k-points) to 9.3 min (108 atoms, 6 k-points, bands at 12 k-points) on 16 vCPUs, summing to 19 min.", "r²SCAN+U single point with band energies (9 atoms, 4×4×4 k-mesh, bands at 1 k-point, spin-polarised): 18 s on 4 vCPUs (Intel Xeon).", "HSE06 single point with band energies (9 atoms, 4×4×4 k-mesh, bands at 2 k-points, spin-polarised): 34 s on 16 vCPUs (AMD EPYC).", "HSE06 single point, 4 runs (spin-polarised, cell with vacuum): from 1.8 min (36 atoms, 6 k-points) to 2.8 min (72 atoms, 2 k-points) on 16 vCPUs, summing to 9.0 min.", "Together these used 20 vCPU-hours.", "These runs were for 5 cuts of its faces together."]}}